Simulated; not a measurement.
{"formula": "Hf4ZnC2", "space_group": "Cmcm", "property": "optical response and colour of a metal", "method": {"name": "r²SCAN", "program": "dft", "known_error": "In our tests on 21 metals, its reflectance near 633 nm missed the measured one by 4 percentage points in the median, but by 19 to 28 in copper, TiN and AuAl₂, and in an earlier test by 38 in VN."}, "notes": ["The spectrum is that of independent particles, without local fields or spin–orbit coupling. The free electrons' damping isn't calculated, but taken as 0.1 eV. The transitions between bands are smeared by 0.1 eV, and their lifetimes, which would smooth peaks and dips, are left out.", "A reflectance is a flat surface's at normal incidence, and the colour is that of its mirror reflection in daylight. They and ε are means over polarisations. The film is free-standing and has that mean ε, and the sunlight is AM1.5G. The sphere is far smaller than the wavelength, and a value for a range is a mean over photon energy.", "The lowest plasmon is taken as the first energy at which ε₁ rises through zero with an ε₂ under 2, or under 5 if that zero is sharp. The strongest peak of energy loss can lie far higher. Over 8 eV ε₁ often grazes zero, so the plasmon can be many eV wide, and another zero could have counted. Its energy hasn't been tested against measurement."], "values": {"unscreened_plasma_energy_of_free_electrons_eV": 3.37, "least_unscreened_plasma_energy_over_polarisations_eV": 2.32, "polarisation_of_plasmon_and_onset": "along a", "lowest_plasmon_eV": 18.79, "interband_onset_eV": null, "reflectance_percent": {"450 nm": 40, "550 nm": 38, "633 nm": 43, "650 nm": 44}, "permittivity_at_633_nm": {"ε1": 1.9, "ε2": 12}, "interband_ε2": {"0.5 eV": 33, "0.75 eV": 31, "1 eV": 25, "1.25 eV": 20, "1.5 eV": 18, "2 eV": 12, "3 eV": 10, "5 eV": 7.9}, "colour_CIELAB": {"L*": 69, "a*": 4, "b*": 0, "C*": 4}, "sunlight_absorbed_by_an_opaque_piece_percent": 51, "daylight_through_a_10_nm_film_percent": 38, "width_of_hyperbolic_range_eV": 0.0, "absorption_of_a_small_sphere_in_water_um2_per_um3": {"400 to 700 nm": 17, "700 to 1350 nm": 7.1}, "mean_interband_ε2_from_800_to_2500_nm": 25}, "structure": {"cell": {"a": 3.364, "b": 11.14, "c": 11.698}, "sites": [["Hf", "4a", 0, 0, 0], ["Hf", "4c", 0, 0.4256, 0.25], ["Hf", "8f", 0, 0.2613, 0.6081], ["Zn", "4c", 0, 0.1119, 0.25], ["C", "8f", 0, 0.364, 0.0591]], "relaxed_in": "r²SCAN", "starting_structure": "a calculated one from the Alexandria database"}, "ground_state": {"method": "r²SCAN", "program": "dft", "energy_above_hull_meV_per_atom": 32, "magnetic_order": "none"}, "notes_on_the_results": {"notes": ["The free electrons' plasma energy is 3.37 eV (4.6 along a, 2.7 along b and 2.3 along c). The plasmon is given for light polarised along a, where the crystal conducts best. That polarisation's ε₁ first rises through zero at 1.31 eV, but with an ε₂ of 19 that is too damped to count as a plasmon. The lowest zero that is sharp, or has little loss, is the plasmon at 18.79 eV.", "For light polarised along a, the ε₂ of the transitions between bands is already over 1 at 0.3 eV, the lowest energy that is looked at, so no onset is given. A clear window, in which it stays under 1 just above the plasmon, is looked for only where the plasmon lies under 5 eV.", "The absorption of a small sphere of it in water has no strong, clear peak between 0.5 and 5 eV, but rises to 45 μm² per μm³ by 5 eV. The sphere's plasmon needs ε₁ near −3.5 and a small ε₂.", "From 0.50 eV to 1.87 eV, ε₁ is negative for one polarisation and positive for another, and that is the widest of several such stretches. But to count as hyperbolic it has to be larger in size than ε₂ in both, and no such range is 0.05 eV wide. Within that stretch it comes nearest at 0.84 eV, where ε is −11 + 23i along a, −3.2 + 41i along b and 8.4 + 29i along c."]}, "run_times": {"this_property": ["r²SCAN single point with independent-particle optics (14 atoms, 324 k-points, 234 bands, k·p interpolation between the k-points): 6.8 min on 4 vCPUs (Intel Xeon)."]}}